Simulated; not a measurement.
{"formula": "ScNi6Ga6", "space_group": "Immm", "property": "Bader charges", "method": {"name": "r²SCAN, with Bader's analysis of the density", "program": "our DFT code", "known_error": "In our tests on over 100 crystals, our DFT code's and VASP's mean charges of an element differed by 0.01 e in the median, and by about 0.3 e at most, in perchlorates, where our DFT code's match a calculation with all the electrons."}, "notes": ["Sites are numbered by element in the order of the structure's list, and are given only where an element's atoms differ by 0.05 e or more.", "A Bader charge is not an oxidation state: in a salt it's usually smaller, and in an alloy it also counts how the atoms share the space.", "Our own script averages the atoms' charges, and gives any maximum of the density on a bond between two like atoms of a non-metal or metalloid to those atoms.", "Electrons between the atoms, as in an electride, count as an atom's unless the density has a maximum there."], "caution": "The crystal's structure or ground state is in some doubt; see the notes after the results.", "values": {"mean_charges_e": {"Sc": 1.58, "Ni": -0.38, "Ga": 0.12}, "charges_of_unlike_sites_e": {"Ga1": 0.07, "Ga2": 0.21, "Ga3": 0.07}, "mean_basin_volumes_Å3": {"Sc": 10.9, "Ni": 12.5, "Ga": 14.0}}, "structure": {"cell": {"a": 4.933, "b": 8.075, "c": 8.512}, "sites": [["Sc", "2a", 0, 0, 0], ["Ni", "4h", 0, 0.2611, 0.5], ["Ni", "8k", 0.25, 0.25, 0.25], ["Ga", "4g", 0, 0.3381, 0], ["Ga", "4i", 0, 0, 0.3418], ["Ga", "4j", 0.5, 0, 0.1794]], "relaxed_in": "r²SCAN", "starting_structure": "a calculated one from the Alexandria database"}, "ground_state": {"method": "r²SCAN", "program": "our DFT code", "energy_above_hull_meV_per_atom": 6, "magnetic_order": "ferromagnetic", "kind_of_order_is_decided_in_this_method": false}, "notes_on_the_results": {"notes": ["The remaining notes are on the crystal's structure and ground state.", "The magnetic order is undecided, since the lowest states are too close to rank with confidence. DFT often gives a metal weak moments that the real one lacks, so this one's may not be real."]}, "run_times": {"this_property": ["Our DFT code, r²SCAN single point with Bader charges (13 atoms, 540 k-points, spin-polarised): 62 s on 16 vCPUs (AMD EPYC)."]}}